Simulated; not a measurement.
{"formula": "Bi2Te3", "space_group": "R-3m", "property": "the elastic constants, and the bulk, shear and Young's moduli", "method": {"name": "small strains, starting from the crystal as relaxed in LAK", "program": "VASP 6.6.1", "run_in": "LAK", "as_run": ["VASP strained the relaxed crystal, in LAK."], "by_quantity": ["bulk modulus: LAK, Hill's mean"], "in_general": "The cell is strained slightly along each independent direction, its atoms are relaxed, and the elastic constants are read from the stresses, in the ground state's own method and magnetic order. The moduli are Hill's means for a dense polycrystal at 0 K. They say how a perfect crystal gives at first, and nothing of when it yields or breaks. Our DFT code, VASP or ABINIT gives the forces and stresses, and our own scripts fit the constants to them. Outside our DFT code they also relax the atoms, and they correct VASP's stress for its cutoff."}, "notes": ["VASP strained the relaxed crystal, in LAK."], "structure": {"cell": {"a": 4.536, "c": 33.02}, "sites": [["Bi", "6c", 0, 0, 0.3973], ["Te", "3a", 0, 0, 0], ["Te", "6c", 0, 0, 0.2177]], "relaxed_in": "LAK", "starting_structure": "a measured one from the Crystallography Open Database"}, "values": {"bulk_modulus_in_GPa": 21, "shear_modulus_in_GPa": 13, "Young's_modulus_in_GPa": 32}, "notes_on_the_results": {"notes": ["Elastic constants in GPa (atoms relaxed under strains of about 1%, x along a and y in the plane of a and b): C₁₁ = 56.7, C₁₂ = 15.5, C₁₃ = 12.3, C₃₃ = 21.5, C₄₄ = 9.7, C₁₄ = −4.8.", "A polycrystal, by Hill's mean: bulk modulus 21.4 GPa, shear modulus 12.6 GPa, Young's modulus 31.7 GPa, Poisson's ratio 0.25."]}, "run_times": {"this_calculation": ["The learned potential PET-OMat, finite-difference Hessian to precondition DFT's relaxation, 5 runs (5 atoms): 8 to 9 s each on 4 vCPUs (AMD EPYC), summing to 44 s.", "VASP, LAK relaxation in a fixed cell for the elastic constants, 5 runs (5 atoms, 338 k-points): from 2.3 min (3 steps) to 7.7 min (5 steps) on 16 vCPUs (AMD EPYC), summing to 23 min.", "VASP, LAK single point for the elastic constants (5 atoms, 338 k-points): 2.4 min on 4 vCPUs (AMD EPYC).", "Together these used 6.3 vCPU-hours."]}}